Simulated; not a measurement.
{"formula": "Sr7Ca", "space_group": "Fm-3m", "property": "magnetic ground state among collinear orders", "method": {"name": "r²SCAN", "program": "dft", "known_error": "On metals with no moment on V to Ni or in an f shell in our tests, it told rightly whether a magnet has a net moment or is an antiferromagnet in 4 of 7, gave moments to 7 of 18 that have no magnetic order, and made weak magnets' moments several times too large. Its competing phases and elements may have used any of our builds. Put on one zero, their energies agreed within 0.13 meV per atom in nine of ten, but about one magnetic run in fifty ended in another state."}, "notes": ["The moments are spins alone, and a site's is that within a sphere whose radius is about 0.4 of its atom's shortest bond.", "A label such as Sr1 counts that element's sites, in the structure's order."], "caution": "Some of these results are doubtful; see the notes after them.", "structure": {"cell": {"a": 12.096}, "sites": [["Sr", "4a", 0, 0, 0], ["Sr", "24d", 0, 0.25, 0.25], ["Ca", "4b", 0.5, 0.5, 0.5]], "relaxed_in": "r²SCAN", "starting_structure": "a calculated one from the Alexandria database"}, "values": {"magnetic_order": "ferromagnetic", "kind_of_order_is_decided_in_this_method": true, "net_moment_μB_per_formula_unit": 1.6, "magnetisation_T": 0.042, "site_moments_μB": {"Sr1": 0.07, "Sr2": 0.07, "Ca": 0.07}, "spin_polarisation_at_fermi_level_percent": -3, "list_of_orders": [{"order": "parallel spins", "energy_meV_per_magnetic_atom": 0}, {"order": "no moments", "energy_meV_per_magnetic_atom": 6.7}]}, "ground_state": {"method": "r²SCAN", "program": "dft", "energy_above_hull_meV_per_atom": 14}, "notes_on_the_results": {"notes": ["By their coarse meshes of k-points, the list's energies can be several meV off.", "The polarisation is averaged over about 0.1 eV, and is negative since it favours the minority spin.", "DFT often gives a metal weak moments that the real one lacks, so this one's may not be real.", "This is the lowest state found from seven collinear starts. The list's distances and energies, per Sr or Ca atom, are from rougher runs with fewer k-points, on the structure relaxed from parallel spins. With the two compared states relaxed and with the full k-points, the best other state lies 8.2 meV per Sr or Ca atom higher."]}}